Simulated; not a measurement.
{"formula": "Rb2KNpO4", "space_group": "C2/m", "property": "magnetic ground state among collinear orders", "method": {"name": "r²SCAN", "program": "dft", "known_error": "On compounds of Ce, Yb and the actinides in our tests, it told rightly whether a magnet has a net moment or is an antiferromagnet in 29 of 41, and gave moments to 30 of 43 that have no magnetic order."}, "notes": ["The moments are spins alone, and a site's is that within a sphere whose radius is about 0.4 of its atom's shortest bond.", "A label such as O2 counts that element's sites, in the structure's order.", "The values with spin–orbit coupling rest on a further run, with no atom moved and the spins started along c. All the others leave it out. A small change in an actinide's spin doesn't show that the coupling matters little.", "A partly filled 5f shell has several states in r²SCAN, and a calculation can end in one that is up to 0.1 eV per atom above the lowest, with another gap and another ranking of the magnetic orders.", "The moments on neptunium are the spins alone, without the orbital moment, which opposes the spin and is usually as large or larger. The real moments on neptunium, and their order, may be quite different, or they may vanish.", "r²SCAN puts the filled 5f levels of neptunium too high and the empty ones too low, so the real gap may be much wider than r²SCAN's, as it was by 1.5 to 2 eV in our tests of three dioxides.", "With spin–orbit coupling a gap in r²SCAN is usually too narrow, so it needn't be nearer the real one than the gap without."], "caution": "Some of these results are doubtful; see the notes after them.", "values": {"magnetic_order": "ferromagnetic", "kind_of_order_is_decided_in_this_method": false, "net_moment_μB_per_formula_unit": 2.0, "magnetisation_T": 0.16, "site_moments_μB": {"Np": 1.74, "O2": -0.09}, "with_spin_orbit": {"sizes_of_spin_moments_μB": {"Np": 1.62}, "net_spin_moment_μB_per_formula_unit": 1.9}, "without_it_on_the_same_k_points": {"sizes_of_spin_moments_μB": {"Np": 1.74}, "net_spin_moment_μB_per_formula_unit": 2.0}, "list_of_orders": [{"order": "parallel spins", "energy_meV_per_magnetic_atom": 0}, {"order": "spins opposed in none of the Np–Np pairs at 3.58 Å, none at 6.55 Å and all at 6.70 Å", "energy_meV_per_magnetic_atom": 0.0}, {"order": "spins opposed in none of the Np–Np pairs at 3.58 Å, all at 6.55 Å and none at 6.70 Å", "energy_meV_per_magnetic_atom": 0.0}, {"order": "spins opposed in none of the Np–Np pairs at 3.58 Å, all at 6.55 Å and all at 6.70 Å", "energy_meV_per_magnetic_atom": 0.1}, {"order": "spins opposed in all of the Np–Np pairs at 3.58 Å, none at 6.55 Å and half at 6.70 Å", "energy_meV_per_magnetic_atom": 17.5}]}, "structure": {"cell": {"a": 12.905, "b": 3.582, "c": 6.555, "beta": 103.42}, "sites": [["Rb", "4i", 0.2625, 0, 0.7577], ["K", "2a", 0, 0, 0], ["Np", "2d", 0, 0.5, 0.5], ["O", "4i", 0.0923, 0, 0.4118], ["O", "4i", 0.4039, 0, 0.2138]], "relaxed_in": "r²SCAN", "starting_structure": "a calculated one from the Alexandria database"}, "ground_state": {"method": "r²SCAN", "program": "dft", "energy_above_hull_meV_per_atom": 0}, "notes_on_the_results": {"notes": ["By their coarse meshes of k-points, the list's energies can be several meV off.", "The magnetic order is undecided, since the lowest states are too close to rank with confidence. One of them has opposed spins and no net moment, and the values are for another.", "This is the lowest state found from ten collinear starts. The list's distances and energies, per Np, are from rougher runs with fewer k-points, on the structure relaxed from parallel spins. With the full k-points, and relaxed only where that promised a gain, the best other state lies within 0.1 meV per Np of it. The list leaves out further states, from +9.4 up."]}}